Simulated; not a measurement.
{"formula": "Y6CoS5", "space_group": "C2/m", "property": "plasma frequency and Fermi velocity", "method": {"name": "r²SCAN", "program": "The DFT code and BoltzTraP2 26.3.1", "known_error": "In our tests on 28 metals, its plasma frequencies missed the measured ones by 13% in the median and were mostly too high, most of all in the magnets Fe and FeSn, at 1.7 and 2.6 times the measured."}, "notes": ["BoltzTraP2 interpolated the bands from 654 irreducible k-points. The sums over the Fermi surface are at 300 K, without spin–orbit coupling. The plasma frequency is Drude's, unscreened. All electrons are taken to have one mean free path λ, which isn't calculated. Correlations that make electrons heavier are left out.", "These are the figures of the magnetic order that is given, and can change much with that order.", "The remaining notes are on the crystal's structure and ground state.", "r²SCAN can give a metal moments that are too large, or that the real one lacks, and can choose the wrong order."], "values": {"plasma_frequency_eV": 1.48, "rms_fermi_velocity_1e5_m_per_s": 2.4, "resistivity_times_mean_free_path_1e-16_ohm_m2": 57.4, "lowest_plasma_frequency_eV": 1.27, "highest_plasma_frequency_eV": 1.63, "resistivity_times_mean_free_path_along_best_axis_1e-16_ohm_m2": 48.1, "resistivity_times_mean_free_path_along_worst_axis_1e-16_ohm_m2": 73.4, "spin_polarisation_of_current_percent": -100}, "structure": {"cell": {"a": 6.845, "b": 11.832, "c": 6.819, "beta": 109.34}, "sites": [["Y", "4i", 0.2357, 0, 0.7613], ["Y", "8j", 0.2371, 0.1578, 0.2378], ["Co", "2a", 0, 0, 0], ["S", "2d", 0, 0.5, 0.5], ["S", "4g", 0, 0.3341, 0], ["S", "4h", 0, 0.1738, 0.5]], "relaxed_in": "r²SCAN", "starting_structure": "a calculated one from the Alexandria database"}, "ground_state": {"method": "r²SCAN", "program": "dft", "energy_above_hull_meV_per_atom": 0, "magnetic_order": "ferrimagnetic"}, "notes_on_the_results": {"notes": ["The plasma frequency is 1.63 eV at 8° from [10−1], 1.51 at 8° from [101] and 1.27 along b, with a root mean square of 1.48.", "The resistivity times λ is 48.1 × 10⁻¹⁶ Ω m² at 13° from c, 56.1 at 13° from the normal to the bc plane and 73.4 along b, with a harmonic mean of 57.4.", "The mean plasma frequency is 0.02 eV for the majority spin and 1.48 eV for the minority spin, which add in squares. In these sums the two spins have 0.00 and 0.32 states per eV and atom. With one relaxation time, the current's spin polarisation is 100%, in favour of the minority spin."]}, "run_times": {"this_property": ["r²SCAN single point with band energies, 5 runs (12 atoms, 360 k-points, spin-polarised): from 36 s (bands at 94 k-points) to 80 s (bands at 654 k-points) on 16 vCPUs (AMD EPYC), summing to 4.9 min.", "BoltzTraP2, band interpolation and Boltzmann transport, 3 runs (12 atoms, 9 bands): from 5 s (94 irreducible k-points) to 6 s (254 irreducible k-points) on 4 vCPUs (Intel Xeon), summing to 16 s.", "Together these used 80 vCPU-minutes."]}}